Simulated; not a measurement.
{"material": "a (100) superlattice of anatase TiO₂ and GeO₂, with 3 and 1 planes of cations in turn, stress-free", "wanted": "its permittivity, soft modes and gap, as a capacitor's dielectric", "series": ["a (hkl) superlattice of anatase TiO₂ and GeO₂, with 3 and 1 planes of cations in turn, stress-free: the layers' plane changes", "a (100) superlattice of anatase TiO₂ and GeO₂, stress-free: the number of planes of each changes", "a (100) superlattice of anatase TiO₂ and another oxide, with 3 and 1 planes of cations in turn, stress-free: that oxide changes"], "method": "Plane-wave PAW DFT in VASP 6.6.1 (a patched build, r10), at 0 K and without spin, in a neutral periodic cell, Ti₁₂Ge₄O₃₂. It has a cutoff of 600 eV, mostly the GW potentials, a correction for Pulay stress, and 4 k-points, moved a quarter of a step off Γ. The learned potential PET-MAD searched for distortions from 34 shaken starts, and PBEsol relaxed its lowest minimum. Each functional relaxed the atoms and the lattice itself, and went on downhill wherever a vibration at Γ was unstable, alone or with a strain, whose stiffness was taken from the learned potential. So only distortions with this cell's period were tried. Force constants are by central differences: along all 141 directions in PBEsol, and along the soft and polar ones (18 in r²SCAN+rVV10 and 19 in the LDA) in the others, with PBEsol's between the rest. Optical permittivities and Born charges are by perturbation theory, which VASP doesn't have for meta-GGAs. So each permittivity that is labelled r²SCAN+rVV10 has that functional's structure and forces, but PBEsol's optical part and Born charges on that structure. For fields of 1 MV/cm, the atoms are relaxed at fixed strain under the field's forces on their zero-field Born charges, with the symmetry that the field leaves. Gaps are on a finer mesh through Γ. A hybrid's is for the r²SCAN+rVV10 structure, as PBEsol's gap there plus the hybrid's change from it on a coarse mesh. The dielectric-dependent hybrid is PBE0 with its share of exact exchange set to 1 over PBEsol's mean optical permittivity there. In r²SCAN+rVV10 the force on an atom of Ge has a numerical ripple as it crosses the real-space grid. That was measured by sliding the whole crystal rigidly, at one k-point, and taken off the force constants, though some of it remains in the structure and in the values in a field. ", "definitions": "Permittivities are relative and at fixed strain, for one domain with classical ions at 0 K, and have no part from moving walls, hopping defects or carriers. a, b and c are the conventional axes of the ideal anatase structure, as this cell deforms them. Where it shears them, values along a, b and c are along the three perpendicular directions that lie nearest to them. A mean is a third of the trace. A numerical range is for every force constant being 0.1 eV/Å² stiffer or softer, and a permittivity is given as over a value where a direction that carries a dipole is too flat to resolve. The permittivity between two fields is the change in electric displacement over the change in field, each applied to the relaxed cell. An axis's soft mode is the lowest transverse vibration that gives at least a tenth of the ions' permittivity along it, or else the one that gives most. Where several give about a tenth, a slight change in the forces can change which that is. A negative frequency is an imaginary one. A polar distortion is one that allows a polarisation which the ions on their ideal sites wouldn't, and may be only a dopant's off-centring. Shifts are from the nearest ideal sites, less the anions' mean shift. Their polarisation has no part from the electrons, and includes that of the atoms that move around a dopant or vacancy, which isn't ferroelectricity. Space groups hold within 0.012 Å, and coordinations are Hoppe's effective ones. A cell's framework is the bonds of the cations on Ti's sites, up to 1.3 times each one's mean length. The cell counts as its phase while it keeps most of the ideal framework's bonds, gains few others, and keeps roughly its shape, so it may be tilted, distorted, or rebuilt around a dopant.", "known_errors": ["Against measurements, where the first method is judged by marks that were set beforehand. In these checks alone, a cell with any polar distortion counts as having a 1/ε of 0, since none of the measured crystals is ferroelectric.", "1/ε of rutile, anatase, SnO₂ and GeO₂ at room temperature, in r²SCAN+rVV10, PBEsol and the LDA: 7 values are off by a mean 27%, 31% and 21%, or with signs −23%, −31% and −19% (mark 20%). That misses.", "1/ε of rutile, titanates and BaZrO₃ under 50 K, in r²SCAN+rVV10, PBEsol and the LDA: 6 values are off by a mean 32%, 49% and 31%, or with signs −27%, −49% and −2.7% (mark 20%). That misses.", "1/ε between undoped oxides or their axes, in r²SCAN+rVV10, PBEsol and the LDA: 20 changes are off by 23%, 24% and 26% of their mean size (mark 50%); the sign is right in 20, 20 and 20 of 20 (mark 80%). That passes. Scored again afterwards, with each polar cell's own permittivity: 20 changes are off by 24%, 26% and 26% of their mean size; the sign is right in 20, 19 and 20 of 20.", "SrTiO₃'s permittivity between ±1 MV/cm at room temperature, from a fit that is probably extrapolated, and which of two directions in rutile a field lowers more, in r²SCAN+rVV10, PBEsol and the LDA: 1 value is off by 39%, 54% and 17%, or with signs 39%, 54% and 17% (mark 30%); the sign is right in 1, 1 and 1 of 1 (mark 100%). That misses.", "Undoped oxides' soft modes at room temperature, in r²SCAN+rVV10, PBEsol and the LDA: 11 values are off by a mean 17%, 27% and 15%, or with signs −14%, −27% and −9% (mark 15%). That misses.", "Undoped oxides' lattice constants at room temperature, in r²SCAN+rVV10, PBEsol and the LDA: 12 values are off by a mean 0.2%, 0.3% and 1.2%, or with signs −0.2%, −0.3% and −1.2% (mark 0.5%). That passes.", "Undoped oxides' optical permittivity, which for the first method is PBEsol's on its structure, in r²SCAN+rVV10, PBEsol and the LDA: 7 values are off by a mean 15%, 16% and 15%, or with signs 15%, 16% and 15% (mark 10%). That misses.", "Undoped oxides' gaps, mostly optical ones, in HSE06, the dielectric-dependent hybrid, r²SCAN+rVV10, PBEsol and the LDA: 18 values are off by a mean 8%, 6%, 29%, 42% and 40%, or with signs −2.6%, 3.0%, −29%, −42% and −40% (mark 10%); 11 changes are off by 38%, 20%, 38%, 48% and 43% of their mean size (mark 50%); the sign is right in 10, 11, 10, 9 and 10 of 11 (mark 80%). That passes.", "No superlattice has a check against measurements.", "A ferroelectric cell's permittivity is that of one frozen domain. So a dopant or strain that makes it more polar can lower it here, and yet raise it at room temperature, by bringing the Curie point nearer. No such permittivity has a check against measurements.", "A finer k-mesh moved a soft mode's force constant by up to 0.1 eV/Å² in rutile, anatase and SrTiO₃, which is about 3% of a permittivity of 100, and 30% of one of 1,000. Equivalent axes can differ by as much. Four cases were repeated whole on finer meshes, which moved their gaps by under 1%.", "In the first 63 repeats in Quantum ESPRESSO, with other potentials, PBEsol's 1/ε differed by a median 3%. Soft crystals differed more: KTaO₃'s permittivity was about 330 here and 2,500 there, and BaO's 109 and 75.", "The learned potential slightly favours polar forms. Of the first 135 cells that were searched again from another seed, two ended lower, by 1 and 4 meV per formula unit. "], "static_permittivity_normal_to_the_layers": {"r²SCAN+rVV10": 31.9, "PBEsol": 34.3, "LDA": 30.7}, "static_permittivity_along_a_b_c": {"r²SCAN+rVV10": [31.9, 39.6, 20.8], "PBEsol": [34.3, 42.6, 21.7], "LDA": [30.7, 36.6, 20.6]}, "mean_static_permittivity": {"r²SCAN+rVV10": 30.7, "PBEsol": 32.9, "LDA": 29.3}, "optical_permittivity_along_a_b_c": {"PBEsol on the r²SCAN+rVV10 structure": [6.09, 6.11, 5.77], "PBEsol": [6.09, 6.08, 5.77], "LDA": [6.08, 6.09, 5.75]}, "normal to the layers": {"static_permittivity's_numerical_range": {"r²SCAN+rVV10": [31.6, 32.2], "PBEsol": [34.0, 34.7], "LDA": [30.5, 31.0]}, "permittivity_between_fields_of_±1_MV_per_cm": {"r²SCAN+rVV10": 31.9, "PBEsol": 34.4, "LDA": 30.7}, "polarisation_gained_in_each_field_uC_per_cm2": {"r²SCAN+rVV10": [2.74, 2.74], "PBEsol": [2.95, 2.95], "LDA": [2.63, 2.63]}, "energy_stored_in_each_field_J_per_cm3": {"r²SCAN+rVV10": [1.37, 1.37], "PBEsol": [1.48, 1.48], "LDA": [1.32, 1.32]}}, "soft_mode_along_a_b_c_per_cm": {"r²SCAN+rVV10": [267, 268, 358], "PBEsol": [256, 253, 345], "LDA": [264, 262, 365]}, "its_share_of_the_ions'_permittivity": {"r²SCAN+rVV10": [0.57, 0.48, 0.56], "PBEsol": [0.59, 0.49, 0.53], "LDA": [0.53, 0.31, 0.56]}, "the_cell's_lowest_and_highest_optical_vibration_per_cm": {"PBEsol": [71, 813]}, "gap_eV": {"r²SCAN+rVV10": 2.53, "PBEsol": 2.15, "LDA": 2.12, "HSE06": 3.75, "dielectric-dependent hybrid": 3.69}, "dielectric-dependent_hybrid's_share_of_exact_exchange": 0.167, "space_group": {"r²SCAN+rVV10": "Pmma", "PBEsol": "Pmma", "LDA": "Pmma"}, "a_b_c_A": {"r²SCAN+rVV10": [3.735, 3.768, 9.46], "PBEsol": [3.731, 3.771, 9.506], "LDA": [3.702, 3.74, 9.427]}, "angles_deg": {"r²SCAN+rVV10": [90.0, 90.0, 90.0], "PBEsol": [90.0, 90.0, 90.0], "LDA": [90.0, 90.0, 90.0]}, "volume_per_formula_unit_A3": {"r²SCAN+rVV10": 33.29, "PBEsol": 33.43, "LDA": 32.63}, "mean_polar_shift_of_Ti_along_a_b_c_A": {"r²SCAN+rVV10": [0.0, 0.0, 0.0], "PBEsol": [0.0, 0.0, 0.0], "LDA": [0.0, 0.0, 0.0]}, "what_explains_them_in_r²SCAN+rVV10": {"by_element": {"Ti": {"mean_bond_A": 1.941, "shortest_bond_A": 1.913, "coordination": 6.0, "largest_shift_A": 0.04, "mean_PBEsol_born_charge_along_a_b_c_e": [6.0, 6.44, 5.47]}, "Ge": {"mean_bond_A": 1.9, "shortest_bond_A": 1.885, "coordination": 6.0, "largest_shift_A": 0.04, "mean_PBEsol_born_charge_along_a_b_c_e": [5.05, 4.3, 4.5]}, "O": {"largest_shift_A": 0.11, "mean_PBEsol_born_charge_along_a_b_c_e": [-2.88, -2.95, -2.61]}}, "framework's_bonds": {"ideal": 96, "lost": 0, "new": 0}, "valence_edge": {"over_the_mean_potential_at_the_oxygen_cores_eV": 122.48, "elements'_shares": {"O": 0.97}}, "conduction_edge": {"over_the_mean_potential_at_the_oxygen_cores_eV": 125.02, "elements'_shares": {"Ti": 0.98}}}, "changes": {"from": "anatase TiO₂, stress-free", "1000 over the mean static permittivity": {"r²SCAN+rVV10": 11.5, "PBEsol": 11.1, "LDA": 11.7, "methods_agree_on_the_sign": "yes"}, "the gap, in eV": {"r²SCAN+rVV10": -0.02, "PBEsol": 0.01, "LDA": 0.01, "HSE06": 0.06, "dielectric-dependent hybrid": 0.19, "methods_agree_on_the_sign": "too close to tell"}}, "r²SCAN+rVV10_structure": {"cell_A": [[7.47, 0.0, 0.0], [0.0, 7.536, 0.0], [0.0, 0.0, 9.46]], "fractional_positions": {"Ti": "0.9998 0.0000 0.9985; 0.2500 0.2500 0.5038; 0.9998 0.2500 0.2515; 0.2500 0.0000 0.7462; 0.9998 0.5000 0.9985; 0.2500 0.7500 0.5038; 0.9998 0.7500 0.2515; 0.2500 0.5000 0.7462; 0.5002 0.0000 0.9985; 0.5002 0.2500 0.2515; 0.5002 0.5000 0.9985; 0.5002 0.7500 0.2515", "Ge": "0.7500 0.2500 0.5046; 0.7500 0.0000 0.7454; 0.7500 0.7500 0.5046; 0.7500 0.5000 0.7454", "O": "0.9967 0.0000 0.2076; 0.2500 0.2500 0.7090; 0.9969 0.2500 0.4631; 0.2500 0.0000 0.9555; 0.2500 0.0000 0.5410; 0.9967 0.2500 0.0424; 0.2500 0.2500 0.2945; 0.9969 0.0000 0.7869; 0.9967 0.5000 0.2076; 0.2500 0.7500 0.7090; 0.9969 0.7500 0.4631; 0.2500 0.5000 0.9555; 0.2500 0.5000 0.5410; 0.9967 0.7500 0.0424; 0.2500 0.7500 0.2945; 0.9969 0.5000 0.7869; 0.5033 0.0000 0.2076; 0.7500 0.2500 0.7039; 0.5031 0.2500 0.4631; 0.7500 0.0000 0.9464; 0.7500 0.0000 0.5461; 0.5033 0.2500 0.0424; 0.7500 0.2500 0.3036; 0.5031 0.0000 0.7869; 0.5033 0.5000 0.2076; 0.7500 0.7500 0.7039; 0.5031 0.7500 0.4631; 0.7500 0.5000 0.9464; 0.7500 0.5000 0.5461; 0.5033 0.7500 0.0424; 0.7500 0.7500 0.3036; 0.5031 0.5000 0.7869"}}, "run_times": ["a search with the learned potential PET-MAD, 3 runs (24 to 48 atoms): 45 to 182 s each on 16 vCPUs (AMD EPYC).", "PBEsol relaxation in VASP, 2 runs (48 atoms): 245 to 455 s each on 32 vCPUs (AMD EPYC, Intel Xeon).", "PBEsol forces on displaced atoms in VASP, 2 runs (48 atoms): 1,244 to 1,766 s each on 32 vCPUs (AMD EPYC).", "r²SCAN+rVV10 relaxation in VASP, 2 runs (48 atoms): 1,162 to 1,525 s each on 32 vCPUs (Intel Xeon).", "PBEsol permittivity and Born charges by perturbation theory in VASP, 2 runs (48 atoms): 1,438 to 1,612 s each on 32 vCPUs (AMD EPYC).", "r²SCAN+rVV10 forces on displaced atoms in VASP, 2 runs (48 atoms): 1,109 to 1,257 s each on 32 vCPUs (AMD EPYC, Intel Xeon).", "r²SCAN+rVV10 forces on a crystal that slides across the grid in VASP, 4 runs (24 to 48 atoms): 154 to 2,177 s each on 16 vCPUs (Intel Xeon).", "r²SCAN+rVV10 relaxation under constant forces in VASP (48 atoms): 809 s on 32 vCPUs (AMD EPYC).", "r²SCAN+rVV10 levels on a fine mesh in VASP (48 atoms): 1,635 s on 32 vCPUs (AMD EPYC).", "PBEsol relaxation under constant forces in VASP (48 atoms): 197 s on 32 vCPUs (Intel Xeon).", "PBEsol levels on a fine mesh in VASP, 2 runs (48 atoms): 625 to 825 s each on 32 vCPUs (AMD EPYC).", "LDA relaxation in VASP (48 atoms): 469 s on 32 vCPUs (AMD EPYC).", "LDA forces on displaced atoms in VASP, 2 runs (48 atoms): 307 to 1,393 s each on 32 vCPUs (AMD EPYC).", "LDA permittivity and Born charges by perturbation theory in VASP (48 atoms): 2,484 s on 32 vCPUs (Intel Xeon).", "LDA relaxation under constant forces in VASP (48 atoms): 216 s on 32 vCPUs (Intel Xeon).", "LDA levels on a fine mesh in VASP (48 atoms): 1,201 s on 32 vCPUs (AMD EPYC).", "HSE06 single point in VASP, 3 runs (24 to 48 atoms): 485 to 1,326 s each on 32 vCPUs (AMD EPYC, Intel Xeon).", "dielectric-dependent hybrid single point in VASP (48 atoms): 1,563 s on 32 vCPUs (AMD EPYC).", "PBEsol relaxation in VASP, 4 runs (24 atoms): 164 to 215 s each on 16 vCPUs (AMD EPYC, Intel Xeon).", "PBEsol forces on displaced atoms in VASP, 2 runs (24 atoms): 558 to 584 s each on 16 vCPUs (AMD EPYC).", "r²SCAN+rVV10 relaxation in VASP, 4 runs (24 atoms): 640 to 1,412 s each on 16 vCPUs (AMD EPYC, Intel Xeon).", "PBEsol permittivity and Born charges by perturbation theory in VASP, 2 runs (24 atoms): 895 to 937 s each on 16 vCPUs (AMD EPYC).", "r²SCAN+rVV10 forces on displaced atoms in VASP, 3 runs (24 atoms): 676 to 924 s each on 16 vCPUs (AMD EPYC).", "LDA relaxation in VASP, 2 runs (24 atoms): 190 to 311 s each on 16 vCPUs (AMD EPYC, Intel Xeon).", "LDA forces on displaced atoms in VASP, 2 runs (24 atoms): 302 to 407 s each on 16 vCPUs (AMD EPYC).", "PBEsol levels on a fine mesh in VASP, 2 runs (24 atoms): 126 to 258 s each on 16 vCPUs (AMD EPYC, Intel Xeon)."]}